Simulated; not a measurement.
{"material": "amorphous Hf₅₀Lu₃₉Si₁₁ oxynitride with 13% N", "nominal_atomic_percent": {"Hf": 18.55, "Lu": 14.47, "N": 8.18, "O": 54.72, "Si": 4.08}, "how_its_cells_were_made": "The learned potential PET-MAD-S 1.6 cooled 6 melts of about 97 atoms (starting temperature 4300 to 4500 K) at 95 to 99 K/ps, with its pressure corrected to DFT's, to 45% of their starting temperature, and then to 300 K in a few ps. VASP, in r²SCAN+rVV10 without spin, then relaxed each glass's atoms and volume at 0 K. Springs kept the hot anions from pairing. So fast a quench leaves more disorder than a real glass has, and the composition may really crystallise or unmix.", "cell": "Number 3 of 6. One cell's values scatter about the glass's.", "atoms_in_the_cell": {"Hf": 18, "Lu": 14, "N": 8, "O": 53, "Si": 4}, "structure": {"method": "A learned potential's quench, last relaxed in r²SCAN+rVV10 by our DFT code.", "cubic_cell_side_angstrom": 10.674, "positions_angstrom": {"Hf": [[1.78, 0.21, 4.55], [8.02, 5.44, 5.81], [5.56, 8.46, 0.73], [6.8, 7.99, 4.06], [8.42, 7.09, 0.24], [7.74, 10.56, 1.98], [2.22, 3.41, 3.18], [8.79, 3.35, 0.48], [6.91, 10.54, 6.36], [1.0, 6.49, 5.74], [3.04, 7.33, 2.92], [10.33, 10.56, 10.61], [3.51, 5.67, 8.45], [2.39, 0.68, 7.78], [9.64, 1.88, 7.61], [1.55, 3.32, 6.19], [6.5, 3.96, 8.89], [3.43, 8.78, 6.29]], "Lu": [[6.53, 7.79, 7.76], [10.2, 9.58, 6.5], [4.77, 2.56, 6.34], [3.79, 4.88, 0.72], [2.61, 0.61, 0.93], [0.88, 6.41, 0.24], [4.67, 5.66, 5.5], [9.6, 5.05, 8.59], [6.47, 5.3, 2.63], [4.74, 0.12, 3.83], [10.39, 8.57, 2.76], [9.89, 5.07, 3.28], [7.16, 0.94, 9.5], [7.61, 2.55, 4.22]], "N": [[6.65, 2.84, 0.05], [0.73, 0.88, 6.66], [3.35, 0.27, 5.91], [8.52, 2.97, 8.9], [3.26, 9.51, 8.19], [0.51, 0.38, 1.85], [2.59, 7.1, 9.61], [0.01, 4.21, 10.44]], "O": [[6.67, 10.17, 0.35], [1.37, 1.7, 9.77], [3.76, 9.35, 0.21], [9.02, 3.89, 5.03], [5.06, 5.21, 9.75], [6.43, 9.98, 8.13], [8.29, 9.22, 3.38], [3.38, 3.52, 4.84], [5.16, 6.74, 3.69], [9.83, 6.15, 6.58], [8.06, 3.92, 2.38], [4.99, 4.48, 7.31], [1.34, 8.34, 6.5], [2.95, 2.57, 7.46], [4.47, 1.44, 0.61], [6.54, 6.84, 5.83], [2.27, 2.99, 1.11], [7.53, 5.48, 7.83], [8.47, 1.16, 6.18], [0.05, 3.59, 7.39], [6.02, 1.28, 5.11], [0.81, 2.0, 4.12], [1.55, 7.92, 1.75], [4.42, 7.17, 7.27], [5.82, 9.38, 2.63], [9.81, 6.55, 1.63], [1.02, 4.52, 4.56], [6.35, 1.45, 2.48], [3.03, 1.26, 3.09], [6.08, 2.11, 7.97], [1.39, 9.7, 10.05], [0.14, 9.77, 4.51], [0.18, 6.95, 4.04], [5.55, 9.25, 5.36], [2.39, 5.34, 2.39], [4.32, 6.89, 1.35], [8.81, 1.21, 0.53], [2.19, 5.17, 6.91], [9.2, 9.17, 0.82], [8.02, 5.18, 10.46], [9.97, 7.0, 9.59], [6.32, 4.28, 4.81], [9.44, 0.14, 8.72], [8.12, 8.94, 6.28], [8.1, 6.31, 3.95], [4.98, 3.71, 2.04], [10.49, 3.14, 2.21], [2.52, 4.3, 9.68], [2.93, 6.92, 4.97], [6.7, 7.72, 9.89], [8.97, 1.19, 3.22], [3.01, 9.27, 3.85], [7.01, 7.26, 1.78]], "Si": [[10.47, 1.61, 2.78], [2.76, 8.78, 9.64], [5.61, 2.35, 1.26], [1.41, 3.27, 10.36]]}}, "density": {"method": "The volume that VASP's r²SCAN+rVV10 gave after the learned potential's quench.", "known_error": "It was 4% from the measured density (root mean square) in 45 oxide glasses and dense films.", "g_per_cm3": 9.2}, "thermal_conductivity": {"method": "Calculated by the harmonic theory of Allen and Feldman, in r²SCAN+rVV10 without spin, by our plane-wave PAW DFT code. That relaxed the cell's atoms again at its volume, to 0.003 eV/Å, and found its force constants by perturbation theory, at 500 eV and Γ. They were interpolated to 4×4×4 wavevectors, with the long-ranged forces of the Born charges. A mode's diffusivity sums its couplings to the others by the heat flux, and we gave that sum's delta function a Gaussian's standard deviation of 1.2 meV, which is four spacings of the lower half of the modes. The modes have Bose–Einstein statistics, and the structure is frozen at every temperature. Anharmonicity, the long free paths of sound waves, any electrons' heat and a film's interfaces are left out.", "known_error": "It usually reads low, and it failed its check on films. For about 55 bulk oxide glasses at room temperature, it gave a median 0.8 of the measured value, and 0.65 to 1.1 for eight in ten. About a quarter of those were measured as diffusivities, which we multiplied by our own heat capacities. For 19 oxide and nitride films the median was 0.8 too, but that range was 0.5 to 1.6, and it predicted the changes between one laboratory's films no better than assuming none. In–Zn and In–Ga–Zn oxides read 0.45 to 0.75, and no oxide of Hf or Zr could be checked. Other temperatures are nearly unchecked, and the cold values can be much lower still, as Si₃N₄'s was at 100 K.", "at_300_k_w_per_m_k": 0.775, "along_x_y_and_z_at_300_k_w_per_m_k": [0.778, 0.798, 0.748], "by_temperature_w_per_m_k": {"100 K": 0.398, "150 K": 0.538, "200 K": 0.644, "250 K": 0.72, "300 K": 0.775, "400 K": 0.842, "500 K": 0.879, "600 K": 0.901}}, "dielectric_response": {"method": "Perturbation theory in r²SCAN+rVV10 by our DFT code, on a shifted 2×2×2 mesh, with the ions' part from the harmonic modes at Γ. One soft mode can dominate that part in a cell.", "known_error": "These weren't themselves checked against measurements. In 356 oxide cells both constants were a median 2% above those of a method in VASP, whose static constant erred by about 25% against measured oxides. That one was 1.6 to 1.8 times too high for five of nine films with much La or Zr, and only 0.4 to 0.6 of the four highest measured constants, those of Nb₂O₅, SrTa₂O₆, LaLuO₃ and a bismuth borate.", "electronic_dielectric_constant": 4.45, "static_dielectric_constant": 23.5, "mean_born_charges_e": {"Hf": 4.84, "Lu": 3.74, "N": -2.85, "O": -2.47, "Si": 3.5}}, "run_times": ["r²SCAN+rVV10 relaxation, perturbation theory with a field and Allen–Feldman sums in our DFT code (97 atoms): 834 s on 16 vCPUs (AMD EPYC)."]}